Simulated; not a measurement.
{"formula": "Ca4Al6O13", "space_group": "I-43m", "property": "dielectric response", "method": {"name": "r²SCAN perturbation theory, at 0 K", "program": "dft", "known_error": "In our tests against measurements, in r²SCAN, electronic permittivities of main-group and closed-shell compounds were typically 4% too high (65 crystals), and static ones under 20 were 4% off (85, mostly measured at room temperature)."}, "notes": ["The indices and the reflectance, at normal incidence, hold well below the gap and above the vibrations, and the polarisability is by Clausius and Mossotti's relation.", "Tensors have x along a and y in the plane of a and b, and a Born tensor is that of the atom at its site's listed position, with a row for each direction of the field. An element's sites are numbered in the structure's order.", "The listed frequencies are harmonic, at Γ and transverse, with each degenerate set given once. Stability away from Γ wasn't calculated.", "The static permittivity is for a cell that keeps its shape, so it leaves out any part from a piezoelectric strain.", "The remaining notes are on the crystal's structure and ground state.", "The gap in r²SCAN is typically 20 to 30% too narrow, by our tests."], "caution": "The crystal's structure or ground state is in some doubt; see the notes after the results.", "structure": {"cell": {"a": 8.794}, "sites": [["Ca", "8c", 0.1538, 0.1538, 0.1538], ["Al", "12d", 0.25, 0.5, 0], ["O", "2a", 0, 0, 0], ["O", "24g", 0.1396, 0.1396, 0.41]], "relaxed_in": "r²SCAN", "starting_structure": "a calculated one from the Materials Project"}, "values": {"static_permittivity": 6.35, "electronic_permittivity": 2.6, "ionic_permittivity": 3.76, "refractive_index": 1.61, "principal_refractive_indices": [1.612, 1.612, 1.612], "birefringence": 0.0, "reflectance_below_the_gap": 0.055, "electronic_polarisability_Å3_per_formula_unit": 28.2, "static_permittivity_tensor": [[6.35, 0, 0], [0, 6.35, 0], [0, 0, 6.35]], "electronic_permittivity_tensor": [[2.6, 0, 0], [0, 2.6, 0], [0, 0, 2.6]], "born_charges_e": [{"site": "Ca", "mean": 2.22, "tensor": [[2.22, 0.02, 0.02], [0.02, 2.22, 0.02], [0.02, 0.02, 2.22]]}, {"site": "Al", "mean": 2.46, "tensor": [[2.54, 0, 0], [0, 2.42, 0], [0, 0, 2.42]]}, {"site": "O1", "mean": -2.05}, {"site": "O2", "mean": -1.8, "tensor": [[-1.75, 0.48, 0.06], [0.48, -1.75, 0.06], [0.05, 0.05, -1.89]]}], "infrared_active_frequencies_cm-1": [121, 201, 225, 310, 340, 423, 445, 678, 718, 814], "permittivity_that_each_adds": [1.04, 0.27, 0.42, 0.24, 0.43, 0.58, 0.01, 0.22, 0.13, 0.43], "other_optical_frequencies_cm-1": [68, 182, 190, 198, 222, 262, 281, 316, 390, 482, 562, 571, 599, 793, 825, 852, 868], "highest_polar_longitudinal_frequency_cm-1": 907}, "ground_state": {"method": "r²SCAN", "program": "dft", "energy_above_hull_meV_per_atom": 38, "magnetic_order": "none"}, "notes_on_the_results": {"notes": ["Of the 3.76 that the ions add to the mean permittivity, 1.04 comes from the vibration at 121 cm⁻¹ (kinetic energy 66% O and 26% Ca), 0.58 from that at 423 cm⁻¹ (50% O and 44% Al) and 0.43 from that at 340 cm⁻¹ (78% O and 18% Ca). The polar vibrations' mean frequency, weighted by what each adds and taken over inverse squares, is 197 cm⁻¹.", "The lowest optical vibration's kinetic energy is 45% O, 39% Ca and 15% Al, and the highest one's 78% O and 22% Al.", "The remaining notes are on the crystal's structure and ground state.", "Learned potentials relaxed some other structures of this formula and put them higher, and DFT didn't calculate them, so one may still be lower."]}, "run_times": {"this_property": ["r²SCAN DFPT Γ-point phonons, permittivity and Born charges with their ground state (23 atoms, 3×3×3 k-mesh): 75 s on 16 vCPUs (AMD EPYC)."]}}